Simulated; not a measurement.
{"formula": "Ba6NiAu2", "space_group": "Pnnm", "property": "plasma frequency and Fermi velocity", "method": {"name": "r²SCAN", "program": "The DFT code and BoltzTraP2 26.3.1", "known_error": "In our tests on 28 metals, its plasma frequencies missed the measured ones by 13% in the median and were mostly too high, most of all in the magnets Fe and FeSn, at 1.7 and 2.6 times the measured."}, "notes": ["BoltzTraP2 interpolated the bands from 840 irreducible k-points. The sums over the Fermi surface are at 300 K, without spin–orbit coupling. The plasma frequency is Drude's, unscreened. All electrons are taken to have one mean free path λ, which isn't calculated. Correlations that make electrons heavier are left out."], "values": {"plasma_frequency_eV": 1.7, "rms_fermi_velocity_1e5_m_per_s": 2.85, "resistivity_times_mean_free_path_1e-16_ohm_m2": 52.2, "lowest_plasma_frequency_eV": 1.59, "highest_plasma_frequency_eV": 1.83, "resistivity_times_mean_free_path_along_best_axis_1e-16_ohm_m2": 46.0, "resistivity_times_mean_free_path_along_worst_axis_1e-16_ohm_m2": 65.7}, "structure": {"cell": {"a": 7.617, "b": 8.075, "c": 13.758}, "sites": [["Ba", "4g", 0.2219, 0.3226, 0], ["Ba", "8h", 0.234, 0.8399, 0.1599], ["Ni", "2a", 0, 0, 0], ["Au", "4f", 0, 0.5, 0.1767]], "relaxed_in": "r²SCAN", "starting_structure": "a calculated one from the Alexandria database"}, "ground_state": {"method": "r²SCAN", "program": "dft", "energy_above_hull_meV_per_atom": 35, "magnetic_order": "none"}, "notes_on_the_results": {"notes": ["The plasma frequency is 1.83 eV along b, 1.69 along a and 1.59 along c, with a root mean square of 1.70. On their own k-mesh, these sums have 0.64 states per eV and atom at the Fermi level.", "The resistivity times λ is 46.0 × 10⁻¹⁶ Ω m² along b, 48.7 along a and 65.7 along c, with a harmonic mean of 52.2."]}, "run_times": {"this_property": ["r²SCAN single point with band energies, 9 runs (18 atoms, 75 k-points): from 20 s (bands at 24 k-points) to 2.2 min (bands at 320 k-points) on 16 vCPUs (AMD EPYC), summing to 12 min.", "BoltzTraP2, band interpolation and Boltzmann transport, 5 runs (18 atoms): from 2 s (9 bands, 24 irreducible k-points) to 8 s (10 bands, 840 irreducible k-points) on 4 vCPUs (AMD EPYC), summing to 19 s.", "Together these used 3.2 vCPU-hours."]}}